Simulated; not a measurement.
{"material": "P4₂/nmc ZrO₂(100), distorted by relaxation, on Fm-3m Au(110)", "what": "A dielectric film's permittivity, and the inverse capacitance of its ideal interface, calculated in r²SCAN+rVV10", "check_against_measurements": "The interface capacitance from this method failed its check against measurements, so it is only an ideal, abrupt interface's and shouldn't be taken for a real device's. On six measured capacitors it did worse than guessing, being about 60 m²/F too low for two of amorphous Al₂O₃, for which sapphire stood in, and from 7 too low to 9 too high for the others. The permittivities were far better than guessing, but also missed the bars that were set beforehand: the static one through a few crystals with soft modes, and the electronic one narrowly.", "cell": {"method": "Both lattices are from r²SCAN+rVV10 in VASP, and the electrode is strained to fit the film. This is the pair's smallest fit, whose faces needn't be those that would grow. The learned potential PET-MAD, with D3's dispersion, relaxed 32 placings and chose the endings and how the two lie. r²SCAN+rVV10 in our DFT code then relaxed the stack to 0.01 eV/Å, within any symmetry that it nearly had, and with the electrode's last 3 Å held where that potential left it. The DFT runs have no spin. It wasn't searched for unstable modes, and nothing tests whether the two would react.", "film": {"bulk_lattice_lengths_A": [3.596, 3.596, 5.201], "atoms": 78, "thickness_between_outer_atoms_A": 21.9, "plane_at_the_interface_before_relaxing": "2 Zr and 4 O"}, "electrode": {"bulk_lattice_lengths_A": [4.112, 4.112, 4.112], "atoms": 21, "thickness_between_outer_atoms_A": 8.4, "plane_at_the_interface_before_relaxing": "3 Au", "strain_in_the_plane": "+3.3% and +1.0%"}, "shortest_distance_across": "2.33 Å, from the electrode's Au to the film's O"}, "warnings": ["Some of these results are doubtful; see the notes after them."], "definitions": "The permittivity is along the film's normal. For a film of thickness t, 1/C per area is t/(ε ε₀) plus this one interface's inverse capacitance, and a capacitor's other interface adds its own. t counts from where the film would begin if all its atoms had the density of its middle, and each Å by which that plane is moved into the film adds 11.29/ε m²/F. A negative value only means that the film acts thinner than t. The added oxide thickness is the same quantity in Å of SiO₂. The electrode's imperfect screening is included. A small part of that, the Fermi level's rise within its bands, was worked out from its levels outside the program. Here t counts from 1.49 Å above the electrode's highest atom. Our DFT code's own output counts t from the input's dielectric_boundary, midway between the two sides, and lacks that small part, so it prints another value.", "with_relaxed_ions": {"method": "r²SCAN+rVV10, on 5×4 k-points with 0.15 eV of Gaussian smearing. A charged sheet over the film draws in 3×10¹² electrons per cm², and the values come from a straight line through the potential's change in the film. The ions relax in its field, at 0 K, with the film free along its normal and in shear but clamped in its plane. Constant forces cancel those that the first relaxation left.", "program": "Our DFT code (PAW, 500 eV)", "known_error": "The permittivity was a median of 4% from measurements at room temperature, on 39 crystals, but four of the five measured above 30 came out 18 to 110% too high. The inverse capacitance failed its check, and in trials on about 40 stacks a thicker film, a tighter relaxation or an electrode's finer k-mesh moved it by up to 0.8 m²/F, but for one that then fell into another structure.", "warnings": ["Some of these results are doubtful; see the notes after them."], "why_null": "The film is too thin or uneven for one permittivity, which varies by 29% in its middle.", "errors_from_the_lines_bend_and_any_leak_alone": {"permittivity": 20.0, "inverse_capacitance_m2_per_F": 0.7}, "static_permittivity": null, "inverse_interface_capacitance_m2_per_F": 3.2, "added_oxide_thickness_A": 1.1, "notes_on_the_results": {"warnings": ["The gate stack's results may be inaccurate because the permittivity varies by 28.9% near the middle of the film. Use a thicker film of one material.", "So high a permittivity rests on a soft mode, and is very sensitive to the lattice and the temperature."]}}, "with_frozen_ions": {"method": "r²SCAN+rVV10, on 5×4 k-points with 0.15 eV of Gaussian smearing. A charged sheet over the film draws in 3×10¹² electrons per cm², and the values come from a straight line through the potential's change in the film. The ions are frozen.", "program": "Our DFT code (PAW, 500 eV)", "known_error": "The permittivity was 5% too high on average, against 36 measured crystals. This inverse capacitance wasn't compared with measurements. A k-mesh twice as fine moved it by up to 0.3 m²/F on ten electrodes. VASP repeated it within 0.5 on five of the six stacks that had a value in both codes.", "errors_from_the_lines_bend_and_any_leak_alone": {"permittivity": 0.04, "inverse_capacitance_m2_per_F": 0.2}, "electronic_permittivity": 5.27, "inverse_interface_capacitance_m2_per_F": 2.4, "added_oxide_thickness_A": 0.8}, "bulk_crystal": {"method": "The dielectric response of the film's bulk crystal in r²SCAN+rVV10, along the film's normal, at 0 K and in a fixed cell", "program": "our DFT code", "known_error": "Against measurements, the electronic value was 5% too high on average (41 crystals). The static one was a median of 5% off (43), but up to 60% too high where a mode is soft, and over three times too high in rutile.", "warnings": ["Some of these results are doubtful; see the notes after them."], "pressure_at_this_lattice_GPa": -0.3, "static_permittivity": 65.0, "electronic_permittivity": 5.29, "notes_on_the_results": {"warnings": ["The static dielectric tensor may be off by 0.1% because a polar mode is soft. Rerun with .accuracy('high') and without any SCF tolerance, then compare the two tensors."]}}, "structure": {"about": "As relaxed above. The first 78 atoms are the film's.", "cell_in_the_plane_A": [[0.0, 5.201], [-7.192, 0.0]], "symbols": "Zr O O Zr O O Zr O O Zr O O Zr O O Zr O O Zr O O Zr O O Zr O O Zr O O Zr O O Zr O O Zr O O Zr O O Zr O O Zr O O Zr O O Zr O O Zr O O Zr O O Zr O O Zr O O Zr O O Zr O O Zr O O Zr O O Au Au Au Au Au Au Au Au Au Au Au Au Au Au Au Au Au Au Au Au Au", "positions_A": "-3.59 1.96 38.10; -1.80 0.82 38.46; -1.79 3.27 38.40; -1.80 4.62 36.89; -3.59 0.58 36.62; -3.59 3.24 36.55; -3.59 2.58 34.53; -1.80 1.58 34.62; -1.80 4.14 34.78; -1.80 0.06 33.03; -3.59 1.13 32.87; -3.59 3.76 32.90; -3.59 2.78 31.03; -1.80 1.78 31.06; -1.80 4.37 31.12; -1.80 0.22 29.34; -3.60 1.27 29.29; -3.59 3.88 29.30; -3.59 2.84 27.49; -1.80 1.82 27.50; -1.80 4.42 27.51; -1.80 0.24 25.69; -3.59 1.29 25.71; -3.60 3.89 25.71; -3.59 2.82 23.95; -1.80 1.80 23.92; -1.80 4.40 23.90; -1.80 0.17 22.03; -3.60 1.22 22.13; -3.59 3.83 22.12; -3.60 2.70 20.43; -1.80 1.72 20.42; -1.81 4.28 20.25; -1.79 4.91 18.23; -3.54 0.89 18.44; -3.67 3.53 18.47; -3.56 2.27 16.89; -1.77 1.09 16.57; -1.77 3.57 16.73; 0.00 1.96 38.10; -5.39 0.82 38.46; -5.39 3.27 38.40; -5.39 4.62 36.89; -7.19 0.58 36.62; 0.00 3.24 36.54; -7.19 2.58 34.53; -5.39 1.59 34.62; -5.39 4.14 34.78; -5.39 0.06 33.03; 0.00 1.13 32.87; 0.00 3.76 32.90; 0.00 2.78 31.03; -5.39 1.78 31.06; -5.39 4.37 31.12; -5.39 0.22 29.34; 0.00 1.27 29.29; 0.00 3.88 29.30; 0.00 2.84 27.49; -5.39 1.82 27.50; -5.39 4.42 27.51; -5.39 0.24 25.69; 0.00 1.29 25.71; 0.00 3.89 25.71; 0.00 2.82 23.95; -5.39 1.81 23.94; -5.39 4.40 23.90; -5.39 0.16 22.04; 0.01 1.21 22.13; -0.01 3.83 22.11; -7.18 2.69 20.44; -5.39 1.69 20.36; -5.38 4.29 20.28; -5.40 4.97 18.25; -0.03 0.90 18.45; -7.14 3.54 18.51; -7.18 2.30 16.90; -5.38 1.21 16.71; -5.48 3.71 16.59; -6.01 4.28 6.00; -6.01 1.68 7.17; -6.01 4.29 8.76; -6.03 1.67 10.13; -6.01 4.25 11.59; -6.04 1.60 13.11; -5.96 4.21 14.36; -1.22 0.81 6.00; -1.22 3.41 7.17; -1.22 0.82 8.76; -1.19 3.42 10.12; -1.21 0.81 11.56; -1.17 3.43 13.08; -1.26 0.80 14.31; -3.61 2.55 6.00; -3.62 5.15 7.17; -3.62 2.55 8.76; -3.62 5.15 10.10; -3.60 2.55 11.43; -3.62 5.14 12.99; -3.60 2.54 14.11"}, "notes_on_the_results": {"warnings": ["In the film's middle, bonds have changed by 0.04 Å rms and the spacing by −0.1%. So it is no longer quite the named crystal."]}, "run_times": ["structure search with the learned potential PET-MAD and D3 (99 atoms): 274 s on 16 vCPUs (AMD EPYC).", "r²SCAN+rVV10 relaxation of the stack in our DFT code (99 atoms): 689 s on 16 vCPUs (AMD EPYC).", "r²SCAN+rVV10 gating of the stack with frozen ions in our DFT code (99 atoms): 510 s on 16 vCPUs (AMD EPYC).", "r²SCAN+rVV10 gating of the stack with relaxed ions in our DFT code (99 atoms): 1,784 s on 32 vCPUs (AMD EPYC).", "r²SCAN+rVV10 dielectric response of the bulk crystal in our DFT code (6 atoms): 16 s on 16 vCPUs (AMD EPYC)."]}